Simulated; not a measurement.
{"formula": "Mn2Ge", "space_group": "Pnma", "property": "Bader charges", "method": {"name": "r²SCAN, with Bader's analysis of the density", "program": "our DFT code", "known_error": "In our tests on over 100 crystals, our DFT code's and VASP's mean charges of an element differed by 0.01 e in the median, and by about 0.3 e at most, in perchlorates, where our DFT code's match a calculation with all the electrons."}, "notes": ["Sites are numbered by element in the order of the structure's list, and are given only where an element's atoms differ by 0.05 e or more.", "A Bader charge is not an oxidation state: in a salt it's usually smaller, and in an alloy it also counts how the atoms share the space.", "Our own script averages the atoms' charges, and gives any maximum of the density on a bond between two like atoms of a non-metal or metalloid to those atoms.", "Electrons between the atoms, as in an electride, count as an atom's unless the density has a maximum there.", "The remaining notes are on the crystal's structure and ground state.", "r²SCAN can give a metal moments that are too large, or that the real one lacks, and can choose the wrong order.", "r²SCAN's large moments on Mn made several metals' volumes over 5% too large in our tests."], "values": {"mean_charges_e": {"Mn": 0.52, "Ge": -1.04}, "charges_of_unlike_sites_e": {"Mn1": 0.64, "Mn2": 0.4}, "mean_basin_volumes_Å3": {"Mn": 12.8, "Ge": 19.4}}, "structure": {"cell": {"a": 6.089, "b": 3.828, "c": 7.711}, "sites": [["Mn", "4c", 0.047, 0.25, 0.1912], ["Mn", "4c", 0.1469, 0.25, 0.5591], ["Ge", "4c", 0.238, 0.25, 0.8751]], "relaxed_in": "r²SCAN", "starting_structure": "a calculated one from the Open Quantum Materials Database"}, "ground_state": {"method": "r²SCAN", "program": "our DFT code", "energy_above_hull_meV_per_atom": 13, "magnetic_order": "antiferromagnetic"}, "run_times": {"this_property": ["Our DFT code, r²SCAN single point with Bader charges (12 atoms, 500 k-points, spin-polarised): 62 s on 16 vCPUs (AMD EPYC)."]}}